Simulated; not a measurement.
{"formula": "RbTl2SeF", "space_group": "P2_1/m", "property": "spin–orbit splittings at the band edges", "method": {"name": "r²SCAN with spin–orbit coupling", "program": "dft", "known_error": "In our tests on 11 semiconductors with no atom heavier than tellurium, r²SCAN's split-off energies were typically 5% under the measured ones (in Carrier and Wei, arXiv:cond-mat/0403409), while its gaps are usually too narrow, and its spin splittings have had only one test against measurement (Sakano et al., arXiv:1205.3005)."}, "notes": ["The bands, and so the gap, were made self-consistent with spin–orbit coupling, with no atom moved.", "The crystal has an inversion, which with time reversal keeps every level twofold, so no band's spins are split.", "Coordinates of k are in the reciprocal axes of the conventional cell.", "The remaining notes are on the crystal's structure and ground state.", "Without spin–orbit coupling, a narrow gap in r²SCAN+rVV10 of a compound of Sb, Te, Hg or Tl can be too wide as well as too narrow."], "caution": "The crystal's structure or ground state is in some doubt; see the notes after the results.", "structure": {"cell": {"a": 7.531, "b": 4.385, "c": 8.932, "beta": 95.97}, "sites": [["Rb", "2e", 0.2202, 0.25, 0.4664], ["Tl", "2e", 0.1239, 0.25, 0.8818], ["Tl", "2e", 0.6389, 0.25, 0.8628], ["Se", "2e", 0.6267, 0.25, 0.2211], ["F", "2e", 0.9519, 0.25, 0.6447]], "relaxed_in": "r²SCAN+rVV10", "starting_structure": "a calculated one from the Alexandria database"}, "values": {"r²SCAN_gap_without_the_coupling_eV": 1.23, "r²SCAN_gap_with_the_coupling_eV": 1.14, "valence_top_at": "near k = (0.19, 0, −0.29)", "conduction_bottom_at": "near k = (0, 0.34, 0.5)", "valence_spin_splitting_meV": 0, "valence_spin_splitting_coefficient_α_eV_Å": 0, "conduction_spin_splitting_meV": 0, "conduction_spin_splitting_coefficient_α_eV_Å": 0}, "ground_state": {"method": "r²SCAN+rVV10", "program": "dft", "energy_above_hull_meV_per_atom": 73, "magnetic_order": "none"}, "notes_on_the_results": {"notes": ["Without the coupling, neither edge is a threefold level that lies clear of the other bands, so no split-off energy is given.", "The remaining notes are on the crystal's structure and ground state.", "Started from a learned potential's guess instead, DFT relaxes the crystal into another form, with space group P2_1/m and 29.32 Å³ per atom, which is 7 meV per atom lower, and which the energy above the hull doesn't count."]}, "run_times": {"this_property": ["r²SCAN single point, 2 runs (10 atoms): 16 s (36 k-points) and 26 s (140 k-points) on 4 vCPUs (Intel Xeon).", "r²SCAN single point with band energies (10 atoms, 36 k-points, bands at 93 k-points): 15 s on 16 vCPUs (Intel Xeon).", "r²SCAN single point with band energies, 2 runs (10 atoms, 36 k-points): 27 s (bands at 45 k-points) and 37 s (bands at 54 k-points) on 4 vCPUs (Intel Xeon).", "r²SCAN+SOC single point with band energies (10 atoms, 36 k-points, with a search for the band edges over many further k-points): 13 s on 16 vCPUs (Intel Xeon).", "Together these used 15 vCPU-minutes."]}}